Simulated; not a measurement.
{"formula": "CaCo2O4", "space_group": "Cmcm", "property": "magnetic ground state among collinear orders", "method": {"name": "r²SCAN+U (U = 2.3 eV on Co)", "program": "dft", "known_error": "On oxides and halides with a U in our tests, it told rightly whether a magnet has a net moment or is an antiferromagnet in 158 of 184, missed measured ordered moments by 0.3 μB on average, and gave an order to 10 of 11 that really have none. Its competing phases and elements may have used any of our builds. Put on one zero, their energies agreed within 0.13 meV per atom in nine of ten, but about one magnetic run in fifty ended in another state."}, "notes": ["The moments are spins alone, and a site's is that within a sphere whose radius is about 0.4 of its atom's shortest bond.", "A label such as O3 counts that element's sites, in the structure's order.", "In our tests on oxides, the gap in r²SCAN with a U missed measured ones by 0.5 eV on average, and was about as often too wide as too narrow."], "caution": "Some of these results are doubtful; see the notes after them.", "structure": {"cell": {"a": 3.077, "b": 9.785, "c": 9.667}, "sites": [["Ca", "4c", 0, 0.1076, 0.25], ["Co", "8f", 0, 0.3648, 0.0678], ["O", "4a", 0, 0, 0], ["O", "4c", 0, 0.4294, 0.25], ["O", "8f", 0, 0.2744, 0.6075]], "relaxed_in": "r²SCAN+U (U = 2.3 eV on Co)", "starting_structure": "a calculated one from the Materials Project"}, "values": {"magnetic_order": "antiferromagnetic", "kind_of_order_is_decided_in_this_method": false, "net_moment_μB_per_formula_unit": 0.0, "site_moments_μB": {"Co": [2.9, -2.9], "O3": [0.35, -0.35]}, "list_of_orders": [{"order": "the ground state's order (spins opposed in all of the Co–Co pairs at 2.96 Å, none at 3.02 Å, all at 3.56 Å and all at 4.28 Å)", "energy_meV_per_magnetic_atom": -134}, {"order": "spins opposed in all of the Co–Co pairs at 2.96 Å, all at 3.02 Å, all at 3.56 Å and all at 4.28 Å", "energy_meV_per_magnetic_atom": -116}, {"order": "spins opposed in none of the Co–Co pairs at 2.96 Å, half at 3.02 Å, all at 3.56 Å and all at 4.28 Å", "energy_meV_per_magnetic_atom": -111}, {"order": "spins opposed in all of the Co–Co pairs at 2.96 Å, none at 3.02 Å, none at 3.56 Å and all at 4.28 Å", "energy_meV_per_magnetic_atom": -74}, {"order": "parallel spins", "energy_meV_per_magnetic_atom": 0}]}, "ground_state": {"method": "r²SCAN+U", "program": "dft", "energy_above_hull_meV_per_atom": 106}, "notes_on_the_results": {"notes": ["By their coarse meshes of k-points, the list's energies can be several meV off.", "The crystal lies 106 meV per atom above another structure of this formula, one from the Materials Project in space group Pmmn.", "Another structure of this formula, one from the Materials Project in space group Pnma, lies 67 meV per atom below the crystal.", "Spins are opposed in all of the Co–Co pairs at 2.95 Å and in none at 3.02 Å. The pairs that O bridges at over 140° are Co–O–Co at 3.52 Å (140°) and 4.26 Å (180°), all opposed.", "This is the lowest state found from 14 collinear starts. The list's distances and energies, per Co, are from rougher runs with fewer k-points, on the structure relaxed from parallel spins. With the two compared states relaxed and with the full k-points, this state lies 139 meV per Co below parallel spins. The list leaves out further states, from −68 up.", "The electrons with a U may settle in several states, and this is the lowest that a search found in this cell."]}}